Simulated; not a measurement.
{"formula": "K2CdVCl6", "space_group": "Fm-3m", "property": "effective masses", "method": {"name": "r²SCAN+U+rVV10 without spin–orbit coupling or phonons, as the bare bands' conductivity masses, averaged over each edge's carriers at 300 K", "program": "The DFT code and BoltzTraP2 26.3.1"}, "notes": ["The distance to the next band is the least at one k-point, among the states within 0.1 eV of the edge.", "The masses are averaged over magnetic domains.", "The moments are held in their order, which a real crystal may have lost at 300 K. Another order, even of nearly the same energy, can halve or double a heavy mass.", "These masses can depend strongly on the U, and with the same U two codes differed by a quarter in one of our tests. Real carriers in such a crystal may hop as small polarons, which are left out.", "The remaining notes are on the crystal's structure and ground state.", "In our tests on five chlorides and bromides, the gap in r²SCAN with a U was up to 1.5 eV too narrow.", "r²SCAN+U+rVV10 can choose the wrong magnetic order, or give one to a crystal that really has none."], "caution": "Some of these results are doubtful; see the notes after them.", "values": {"electron_mass_mₑ": 0.71, "electron_density_of_states_mass_mₑ": 0.71, "effective_density_of_conduction_states_at_300_K_per_cm3": 1.5e+19, "distance_to_the_next_conduction_band_of_its_spin_eV": 0.22, "hole_mass_mₑ": 4.6, "hole_density_of_states_mass_mₑ": 5.2, "effective_density_of_valence_states_at_300_K_per_cm3": 3e+20, "distance_to_the_next_valence_band_of_its_spin_eV": 0.02}, "structure": {"cell": {"a": 10.097}, "sites": [["K", "8c", 0.25, 0.25, 0.25], ["Cd", "4a", 0, 0, 0], ["V", "4b", 0.5, 0.5, 0.5], ["Cl", "24e", 0.2552, 0, 0]], "relaxed_in": "r²SCAN+U+rVV10 (U = 1 eV on V)", "starting_structure": "a calculated one from the Open Quantum Materials Database"}, "ground_state": {"method": "r²SCAN+U+rVV10", "program": "dft", "energy_above_hull_meV_per_atom": 58, "magnetic_order": "antiferromagnetic"}, "notes_on_the_results": {"notes": ["The magnetic cell is twice as large as the crystal's primitive cell. That folds the bands, so the next band can be the same one, brought from another wavevector.", "The remaining notes are on the crystal's structure and ground state.", "The spins lie 7.1 Å or more apart and hardly couple, so they would be paramagnetic at all but the lowest temperatures."], "on_the_method": {"known_error": "We have no test on magnets or on bands as narrow as its holes', whose masses depend strongly on the functional and the U, and whose real carriers often hop as small polarons."}}, "run_times": {"this_property": ["r²SCAN+U+rVV10 single point with band energies, 6 runs (20 atoms, 108 k-points, spin-polarised): from 22 s (bands at 1 k-point) to 3.0 min (bands at 320 k-points) on 16 vCPUs (Intel Xeon), summing to 7.3 min.", "BoltzTraP2, band interpolation and Boltzmann transport (20 atoms, 10 bands, 187 irreducible k-points): 3 s on 4 vCPUs (Intel Xeon).", "Together these used 1.9 vCPU-hours."]}}